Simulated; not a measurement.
{"formula": "Ba2Cu2O5", "space_group": "Pbam", "property": "band gap", "method": {"name": "HSE06, without phonons or spin–orbit coupling", "program": "dft", "known_error": "In our tests HSE06 left no gap in two magnets that are measured to have one of about 1 eV or more."}, "notes": ["The calculation keeps the crystal's symmetry, so it could miss a gap that needs orbitals or charges to order, or atoms to pair.", "The remaining notes are on the crystal's structure and ground state.", "Without a U, r²SCAN can turn an insulating oxide or halide with moments into a metal.", "r²SCAN can give a metal moments that are too large, or that the real one lacks, and can choose the wrong order."], "caution": "The crystal's structure or ground state is in some doubt; see the notes after the results.", "values": {"band_gap_eV": 0.0}, "structure": {"cell": {"a": 5.759, "b": 11.417, "c": 3.807}, "sites": [["Ba", "4g", 0.2472, 0.1341, 0], ["Cu", "4h", 0.2274, 0.8762, 0.5], ["O", "2b", 0, 0, 0.5], ["O", "4g", 0.2427, 0.3947, 0], ["O", "4h", 0.0363, 0.2689, 0.5]], "relaxed_in": "r²SCAN", "starting_structure": "a guess, made by putting other elements into another crystal's structure, and relaxing or resizing it with learned potentials"}, "ground_state": {"method": "r²SCAN", "program": "dft", "energy_above_hull_meV_per_atom": 85, "band_gap_eV": 0.0, "magnetic_order": "ferromagnetic", "kind_of_order_is_decided_in_this_method": false}, "notes_on_the_results": {"notes": ["The valence and conduction bands overlap, by at least 0.03 eV.", "It isn't counted as a half-metal in HSE06: the minority spin has a gap of 0.19 eV, but the Fermi level lies at or beyond its lower edge.", "Most of the net moment is lost in this run of HSE06.", "The remaining notes are on the crystal's structure and ground state.", "Another structure of this formula, one from the Materials Project in space group Pna2_1, lies 56 meV per atom below the crystal.", "The magnetic order is undecided, since the lowest states are too close to rank with confidence."]}, "run_times": {"this_property": ["HSE06 single point with band energies (18 atoms, 64 k-points, bands at 4 k-points, spin-polarised): 2.8 min on 16 vCPUs (Intel Xeon).", "PBEsol+U single point (18 atoms, 18 k-points, spin-polarised): 19 s on 4 vCPUs (Intel Xeon).", "HSE06 single point (18 atoms, 64 k-points, spin-polarised): 1.7 min on 16 vCPUs (Intel Xeon).", "Together these used 74 vCPU-minutes."]}}